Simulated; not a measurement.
{"formula": "Ag3BO3", "space_group": "R32", "property": "plasma frequency and Fermi velocity", "method": {"name": "r²SCAN", "program": "The DFT code and BoltzTraP2 26.3.1", "known_error": "In our tests on 28 metals, its plasma frequencies missed the measured ones by 13% in the median and were mostly too high, most of all in the magnets Fe and FeSn, at 1.7 and 2.6 times the measured."}, "notes": ["BoltzTraP2 interpolated the bands from 665 irreducible k-points. The sums over the Fermi surface are at 300 K, without spin–orbit coupling. The plasma frequency is Drude's, unscreened. All electrons are taken to have one mean free path λ, which isn't calculated. Correlations that make electrons heavier are left out.", "The remaining notes are on the crystal's structure and ground state.", "A real form can lie above another if it is made at high pressure or temperature. DFT can also misrank two forms, as r²SCAN puts rutile above anatase, and hcp Co above bcc.", "r²SCAN puts Cu's and Ag's filled d levels too high, so such a compound's gap is typically 0.8 to 1.5 eV too narrow, and can close."], "caution": "Some of these results are doubtful; see the notes after them.", "structure": {"cell": {"a": 10.071, "c": 3.193}, "sites": [["Ag", "9d", 0.4883, 0, 0], ["B", "3a", 0, 0, 0], ["O", "9d", 0.8637, 0, 0]], "relaxed_in": "r²SCAN", "starting_structure": "a measured one from the Crystallography Open Database"}, "values": {"plasma_frequency_eV": 1.19, "rms_fermi_velocity_1e5_m_per_s": 2.06, "resistivity_times_mean_free_path_1e-16_ohm_m2": 125, "lowest_plasma_frequency_eV": 0.95, "highest_plasma_frequency_eV": 1.29, "resistivity_times_mean_free_path_along_best_axis_1e-16_ohm_m2": 116, "resistivity_times_mean_free_path_along_worst_axis_1e-16_ohm_m2": 130}, "ground_state": {"method": "r²SCAN", "program": "dft", "energy_above_hull_meV_per_atom": 58, "magnetic_order": "none"}, "notes_on_the_results": {"notes": ["The plasma frequency is 1.29 eV in the ab plane and 0.95 along c, with a root mean square of 1.19.", "The resistivity times λ is 130 × 10⁻¹⁶ Ω m² in the ab plane and 116 along c, with a harmonic mean of 125.", "In this method it has few carriers, whose number rests on a slight overlap of the bands, so these figures are only rough.", "The remaining notes are on the crystal's structure and ground state.", "The crystal lies 58 meV per atom above another structure of this formula, a measured one (COD 1509894) in space group R-3c."]}, "run_times": {"this_property": ["r²SCAN single point with band energies, 2 runs (7 atoms, 540 k-points): 21 s (bands at 125 k-points) and 30 s (bands at 292 k-points) on 4 vCPUs (AMD EPYC).", "r²SCAN single point with band energies, 3 runs (7 atoms, 540 k-points): from 9 s (bands at 320 k-points) to 10 s (bands at 665 k-points) on 16 vCPUs (AMD EPYC), summing to 28 s.", "BoltzTraP2, band interpolation and Boltzmann transport, 3 runs (7 atoms, 3 bands): from 4 s (125 irreducible k-points) to 6 s (665 irreducible k-points) on 4 vCPUs (AMD EPYC), summing to 14 s.", "Together these used 12 vCPU-minutes."]}}